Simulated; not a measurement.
{"formula": "Sn4SbTe2Se", "space_group": "P2/m", "property": "plasma frequency and Fermi velocity", "method": {"name": "r²SCAN+rVV10", "program": "The DFT code and BoltzTraP2 26.3.1", "known_error": "In our tests on 28 metals, its plasma frequencies missed the measured ones by 13% in the median and were mostly too high, most of all in the magnets Fe and FeSn, at 1.7 and 2.6 times the measured."}, "notes": ["BoltzTraP2 interpolated the bands from 1744 irreducible k-points. The sums over the Fermi surface are at 300 K, without spin–orbit coupling. The plasma frequency is Drude's, unscreened. All electrons are taken to have one mean free path λ, which isn't calculated. Correlations that make electrons heavier are left out."], "structure": {"cell": {"a": 7.539, "b": 4.352, "c": 7.591, "beta": 109.46}, "sites": [["Sn", "2m", 0.2577, 0, 0.7645], ["Sn", "2n", 0.2461, 0.5, 0.2363], ["Sb", "1a", 0, 0, 0], ["Te", "1f", 0, 0.5, 0.5], ["Te", "1g", 0.5, 0, 0.5], ["Se", "1e", 0.5, 0.5, 0]], "relaxed_in": "r²SCAN+rVV10", "starting_structure": "a calculated one from the Alexandria database"}, "values": {"plasma_frequency_eV": 4.43, "rms_fermi_velocity_1e5_m_per_s": 7.52, "resistivity_times_mean_free_path_1e-16_ohm_m2": 20.5, "lowest_plasma_frequency_eV": 4.34, "highest_plasma_frequency_eV": 4.5, "resistivity_times_mean_free_path_along_best_axis_1e-16_ohm_m2": 19.7, "resistivity_times_mean_free_path_along_worst_axis_1e-16_ohm_m2": 22.3}, "ground_state": {"method": "r²SCAN+rVV10", "program": "dft", "energy_above_hull_meV_per_atom": 40, "magnetic_order": "none"}, "notes_on_the_results": {"notes": ["The plasma frequency is 4.50 eV along [101], 4.45 along b and 4.34 along [10−1], with a root mean square of 4.43. On their own k-mesh, these sums have 0.39 states per eV and atom at the Fermi level.", "The resistivity times λ is 19.7 × 10⁻¹⁶ Ω m² along [101], 19.8 along b and 22.3 along [10−1], with a harmonic mean of 20.5."]}, "run_times": {"this_property": ["r²SCAN+rVV10 single point with band energies, 7 runs (8 atoms, 210 k-points): from 10 s (bands at 100 k-points) to 42 s (bands at 1,744 k-points) on 16 vCPUs (AMD EPYC), summing to 2.2 min.", "BoltzTraP2, band interpolation and Boltzmann transport, 4 runs (8 atoms): from 5 s (3 bands, 100 irreducible k-points) to 14 s (4 bands, 1,744 irreducible k-points) on 4 vCPUs (Intel Xeon), summing to 33 s.", "Together these used 37 vCPU-minutes."]}}